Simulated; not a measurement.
{"formula": "Zn3BeSe4", "space_group": "I-42m", "property": "point defect", "of": {"defect": "Zn vacancy", "site": ["Zn", "2a", 0, 0, 0]}, "method": {"name": "HSE06 supercell at one k-point, with the atoms held where r²SCAN left them after a search in PBEsol, and corrected for its size", "program": "VASP 6.6.1, with our DFT code for the band gap and the permittivities, and pydefect 0.10.1 for the correction", "known_error": "This sort of defect wasn't checked systematically, but donors' levels deeper than 0.1 eV were 0.3 eV from measured ones on average, and anion vacancies' 0.5 eV; it binds localised holes less deeply than our study in r²SCAN, by up to 2 eV in the widest gaps."}, "notes": ["At a charge of 0 or above, the vacancy's holes can bond the anions around it in many ways. So further starting structures brought those anions together, or moved one towards the empty site. The most promising new structures, if any, were also relaxed in r²SCAN, and count where it finds them clearly lower. A still lower one isn't ruled out.", "The remaining notes are on the crystal's structure and ground state.", "The gap in r²SCAN is typically 20 to 30% too narrow, by our tests."], "caution": "Some of these results are doubtful; see the notes after them.", "values": {"host_band_gap_eV": 2.98, "stable_charges": null, "transition_levels": [{"charges": "+2/-1", "above_valence_band_eV": null, "below_conduction_band_eV": null}, {"charges": "-1/-2", "above_valence_band_eV": 0.85, "below_conduction_band_eV": 2.12}]}, "structure": {"cell": {"a": 5.542, "c": 11.049}, "sites": [["Zn", "2a", 0, 0, 0], ["Zn", "4d", 0, 0.5, 0.25], ["Be", "2b", 0, 0, 0.5], ["Se", "8i", 0.2342, 0.2342, 0.3815]], "relaxed_in": "r²SCAN", "starting_structure": "a calculated one from the Alexandria database"}, "ground_state": {"method": "r²SCAN", "program": "our DFT code", "energy_above_hull_meV_per_atom": 10, "magnetic_order": "none"}, "notes_on_the_results": {"notes": ["Charges from +4 to −2 were calculated, in a supercell of 48 atoms whose images lie 10.4 Å apart. There, at one mean-value k-point, away from Γ, VASP relaxed 29 defect structures with PBEsol, and then, with r²SCAN, the best at each charge that the defect held. A relaxation stops, often at its first step in the second functional, once it is predicted to gain under 4 meV more in the first or 8 meV in the second, and that gain is counted. One that runs out of steps may have up to 50 meV left. The size correction (after Kumagai and Oba) uses a static permittivity of 9.0 to 9.1 by axis. Of two sites it is on the one that is lowest at a charge of −2, by 0.07 eV in PBEsol. Its other charges were started only there, and on another site its levels may differ.", "VASP then ran HSE06 on four of the defect's structures and on the perfect cell, with the atoms held. Those are the states that were stable in r²SCAN or might become so, and the hybrid hasn't tested any other charge. The valence-band top is the perfect cell's highest level, moved by r²SCAN's step from its k-point to the true top, and the gap of 3.0 eV is HSE06's by our DFT code.", "As the Fermi level rises through the gap, the defect's charge seems to go from +2 to −1, then −2. (+2/−1) isn't settled: at a charge of 0, a further hole may well be held like the one before it, but this method can't show by how much. The charge of +2 may not be stable at all, since the state at a charge of 0 may lie lower. (−1/−2) lies 0.85 eV above the valence-band top and 2.12 eV below the conduction-band bottom.", "Counting from the valence-band top, the study from r²SCAN's energies, in the same gap, has (+2/−1) unsettled at 0.30 eV; (−1/−2) at 1.11 eV. That study's energy at a charge of −1 isn't plain r²SCAN's, whose self-interaction tends to spread a carrier. The trapped hole's energy is taken from its orbital, as calculated in the same structure without that carrier. Not all of that study's levels are settled.", "At a charge of −2, its 4 nearest Se (at first 2.46 Å away) move about 0.05 Å inwards. At a charge of −1, with one unpaired electron and 51% of the atoms' spin on one Se, its 4 nearest Se (at first 2.46 Å away) move by up to 0.2 Å outwards and 0.1 Å inwards. At a charge of +2, one Se atom nearby moves 3.0 Å, into the empty site, and then has 3 Se at 2.47 to 2.63 Å.", "At a charge of −1 a carrier has a wide orbital, which in so small a cell gains up to 0.13 eV too much by exchange with itself, so it may be bound that much less. With self-interaction taken out, the study in r²SCAN traps a hole 1.11 eV from the valence-band top, at a charge of −1. Methods can differ by half an eV or more on such a carrier, even on one structure.", "These further numbers aren't settled. By HSE06's own states, at +2, −1 and −2, (+2/−1) lies 0.50 eV above the valence-band top. The energy of so spread a hole depends on the cell. At its one k-point, the perfect crystal's highest filled level lies 0.13 eV below the valence-band top, and the hole gains up to 0.13 eV by exchange with itself.", "At a charge of +2 it has in effect become Se on Zn's site beside a vacancy of Se. No barrier to that change was calculated, so a plain vacancy may persist, with other levels. Only the nearest neighbours are listed, so longer bonds may be left out.", "HSE06 often makes so wide a gap too narrow, by a few tenths of an eV or, in the widest, by over 2 eV, so levels may lie further from one edge or both than is given, and one just inside the true gap may be missed."]}, "run_times": {"this_property": ["Our DFT code, r²SCAN single point (8 atoms, 75 k-points): 7 s on 4 vCPUs (AMD EPYC).", "Our DFT code, HSE06 single point (8 atoms, 75 k-points): 23 s on 16 vCPUs (AMD EPYC).", "Our DFT code, r²SCAN single point with band energies (8 atoms, 147 k-points, bands at 4 k-points): 8 s on 4 vCPUs (AMD EPYC).", "Our DFT code, r²SCAN DFPT Γ-point phonons, permittivity and Born charges with their ground state (8 atoms, 5×5×5 k-mesh, further k-points of its own for the field's response): 26 s on 16 vCPUs (AMD EPYC).", "pydefect, finite-size charge corrections, 38 runs: 2 to 3 s each on 4 vCPUs (AMD EPYC), summing to 80 s.", "Its runs, timed or not, include those on the perfect crystal, and the semilocal search for the defect's structures."]}}